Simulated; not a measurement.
{"formula": "GdNiAl4Ge2", "space_group": "R-3m", "property": "altermagnetism and spin splitting", "method": {"name": "r²SCAN", "program": "dft", "known_error": "Its classing of a given order agreed with a second analysis for all 137 antiferromagnets in our tests, so it is as sure as the calculated order and structure."}, "notes": ["The remaining notes are on the crystal's structure and ground state.", "r²SCAN can choose the wrong magnetic order in a metal."], "caution": "The crystal's structure or ground state is in some doubt; see the notes after the results.", "values": {"is_altermagnet": false, "largest_spin_moment_within_a_sphere_μB": 7.05}, "structure": {"cell": {"a": 4.078, "c": 30.991}, "sites": [["Gd", "3a", 0, 0, 0], ["Ni", "3b", 0, 0, 0.5], ["Al", "6c", 0, 0, 0.1889], ["Al", "6c", 0, 0, 0.4232], ["Ge", "6c", 0, 0, 0.2758]], "relaxed_in": "r²SCAN", "starting_structure": "a calculated one from the Open Quantum Materials Database"}, "ground_state": {"method": "r²SCAN", "program": "dft", "energy_above_hull_meV_per_atom": 0, "magnetic_order": "antiferromagnetic", "kind_of_order_is_decided_in_this_method": false}, "notes_on_the_results": {"notes": ["In the calculated order, spins are parallel out to 8.16 Å, and opposed in all of the Gd–Gd pairs at 10.60 Å and in none at 10.79 Å. The real crystal's pattern can be another.", "It isn't an altermagnet, since a translation takes one spin's atoms to the other's, which makes the two spins' bands the same at every k-point. None of the orders that were searched is one.", "The remaining notes are on the crystal's structure and ground state.", "The magnetic order is undecided, since the lowest states are too close to rank with confidence."]}}